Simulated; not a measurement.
{"formula": "C19H13IN2O2", "space_group": "P2_1", "property": "relaxed structure and formation energy", "method": {"name": "r²SCAN+rVV10", "program": "dft", "known_error": "On molecular and organic crystals with hydrogen in our tests, none with a Hubbard U, it put 14 formation energies 0.1 eV per atom below their measured enthalpies, and made volumes 5% too small, on average. Its competing phases and elements may have used any of our builds. Put on one zero, their energies agreed within 0.13 meV per atom in nine of ten, but about one magnetic run in fifty ended in another state."}, "notes": ["The values with spin–orbit coupling rest on a further run, with no atom moved. All the others leave it out.", "The hull is built from a list of measured and predicted phases of these elements, in the same method. Most of those were relaxed by a learned potential and then loosely by DFT, which in a few left the potential's cell as it was.", "The formation energy leaves out zero-point energy, which matters with so much hydrogen.", "The cohesive energy is relative to free atoms, and not to free molecules.", "An organic compound can lie far above the hull and still keep, since its bonds change only over high barriers.", "The groups are judged by their atoms' distances, and leave out bonds to metals.", "A label such as C1 counts that element's sites, in the structure's order.", "The formation energy is relative to graphite, H₂ molecules, O₂ molecules, N₂ molecules and solid I₂.", "Our list of phases has no other structure of this formula, so none was compared.", "In a crystal of molecules, the gap in r²SCAN+rVV10 was typically 35 to 45% narrower than by G₀W₀ in our tests."], "values": {"formation_energy_eV_per_atom": -0.078, "energy_above_hull_meV_per_atom": 234, "cohesive_energy_eV_per_atom": 5.31, "band_gap_eV": 2.77, "gap_is_direct": true, "least_direct_gap_eV": 2.77, "density_g_per_cm3": 1.85, "volume_Å3_per_atom": 10.38, "magnetic_order": "none", "formation_energy_with_spin_orbit_eV_per_atom": -0.078, "band_gap_with_spin_orbit_eV": 2.74, "least_direct_gap_with_spin_orbit_eV": 2.74, "covalent_groups_of_non_metals_per_formula_unit": {"C19H13IN2O2": 1}, "dimensions_of_bonding": 0, "is_polar": true, "nearest_neighbours_Å": {"C–H": 1.08, "C–O": 1.21, "C–N": 1.3, "C–C": 1.37, "C–I": 2.1}, "neighbours": {"C1": "2 C at 1.39 and 1.42 Å (121° apart) and 1 I at 2.10 Å", "C2, C4 and C12": "3 C at 1.40 to 1.48 Å", "C3": "2 N at 1.30 and 1.43 Å and 1 C at 1.41 Å", "C5 and C8": "1 O at 1.21 Å, 1 N at 1.39 to 1.40 Å and 1 C at 1.51 Å", "C6": "1 N at 1.36 Å and 2 C at 1.39 and 1.48 Å", "C7, C11, C13, C14, C15, C16, C17, C18 and C19": "1 H at 1.08 to 1.09 Å and 2 C at 1.37 to 1.41 Å (C–C–C 119 to 121°)", "C9 and C10": "2 H at 1.09 Å (107° apart) and 2 C at 1.51 to 1.52 Å (C–C–C 106°)", "H1, H2, H3, H4, H5, H6, H7, H8, H9, H10, H11, H12 and H13": "1 C at 1.08 to 1.09 Å", "O1 and O2": "1 C at 1.21 Å", "N1": "3 C (1 at 1.39, 1 at 1.40 and 1 at 1.43 Å)", "N2": "2 C at 1.30 and 1.36 Å (120° apart)", "I": "1 C at 2.10 Å"}, "lowest_mixture_of_other_formulas": [{"formula": "C", "share_of_atoms": 0.5}, {"formula": "NH3·H2O", "space_group": "Pbca", "share_of_atoms": 0.189, "formation_energy_eV_per_atom": -0.675}, {"formula": "NH4I", "space_group": "P4/nmm", "share_of_atoms": 0.162, "formation_energy_eV_per_atom": -0.499, "structure_is_from": "the Materials Project"}, {"formula": "H2O", "space_group": "R-3", "share_of_atoms": 0.081, "formation_energy_eV_per_atom": -1.067, "structure_is_from": "the Materials Project"}, {"formula": "CH4", "space_group": "I-43m", "share_of_atoms": 0.068, "formation_energy_eV_per_atom": -0.258, "structure_is_from": "the Materials Project"}], "energy_above_that_mixture_meV_per_atom": 234}, "structure": {"cell": {"a": 8.89, "b": 7.892, "c": 11.159, "beta": 101.19}, "sites": [["C", "2a", 0.0124, -0.0049, 0.467], ["C", "2a", 0.0725, 0.4753, 0.7538], ["C", "2a", 0.085, 0.9833, 0.242], ["C", "2a", 0.1107, 0.482, 0.6352], ["C", "2a", 0.1378, 0.8251, 0.0633], ["C", "2a", 0.1631, 1, 0.4508], ["C", "2a", 0.1885, 0.4618, 0.859], ["C", "2a", 0.1917, 0.1148, 0.0738], ["C", "2a", 0.205, 0.8641, 0.9524], ["C", "2a", 0.2411, 0.0529, 0.9594], ["C", "2a", 0.2675, 0.4765, 0.6282], ["C", "2a", 0.3016, 0.0118, 0.5481], ["C", "2a", 0.3257, 0.906, 0.6504], ["C", "2a", 0.3396, 0.4557, 0.8478], ["C", "2a", 0.3792, 0.4644, 0.732], ["C", "2a", 0.4166, 0.126, 0.5327], ["C", "2a", 0.4271, 0.534, 0.2772], ["C", "2a", 0.4502, 0.639, 0.3794], ["C", "2a", 0.4614, 0.9158, 0.7362], ["H", "2a", 0.1212, 0.8292, 0.8709], ["H", "2a", 0.1584, 0.4567, 0.9484], ["H", "2a", 0.178, 0.1238, 0.8818], ["H", "2a", 0.2406, 0.8119, 0.6606], ["H", "2a", 0.3002, 0.4827, 0.5398], ["H", "2a", 0.3049, 0.7831, 0.9542], ["H", "2a", 0.3214, 0.5403, 0.21], ["H", "2a", 0.3622, 0.0824, 0.9649], ["H", "2a", 0.3637, 0.7313, 0.3907], ["H", "2a", 0.3999, 0.2055, 0.4518], ["H", "2a", 0.4282, 0.4435, 0.9293], ["H", "2a", 0.4987, 0.4615, 0.7232], ["H", "2a", 0.4822, 0.8283, 0.8126], ["O", "2a", 0.096, 0.6889, 0.0952], ["O", "2a", 0.199, 0.2564, 0.1155], ["N", "2a", 0.1323, 0.9754, 0.1272], ["N", "2a", 0.1958, 0.9956, 0.3365], ["I", "2a", 0.0421, 0.5205, 0.3586]], "relaxed_in": "r²SCAN+rVV10", "before_relaxation": {"source": "a measured one from the Crystallography Open Database", "space_group": "P2_1", "cell": {"a": 8.874, "b": 8.365, "c": 11.292, "beta": 100.49}, "sites": [["C", "2a", 0.0181, 0, 0.4622], ["C", "2a", 0.0651, 0.4755, 0.755], ["C", "2a", 0.0916, 0.9802, 0.2384], ["C", "2a", 0.1067, 0.4857, 0.6402], ["C", "2a", 0.1446, 0.8243, 0.0635], ["C", "2a", 0.1664, 0.9992, 0.4443], ["C", "2a", 0.1791, 0.4613, 0.8595], ["C", "2a", 0.1947, 0.1011, 0.0688], ["C", "2a", 0.2047, 0.8654, 0.9496], ["C", "2a", 0.2415, 0.0466, 0.9541], ["C", "2a", 0.2639, 0.4833, 0.6336], ["C", "2a", 0.304, 0.0136, 0.5427], ["C", "2a", 0.3281, 0.8994, 0.635], ["C", "2a", 0.3336, 0.4551, 0.8463], ["C", "2a", 0.3732, 0.4681, 0.7338], ["C", "2a", 0.4127, 0.1259, 0.5388], ["C", "2a", 0.4333, 0.5226, 0.2814], ["C", "2a", 0.4578, 0.6287, 0.3696], ["C", "2a", 0.4609, 0.9044, 0.7222], ["H", "2a", 0.1281, 0.8409, 0.8791], ["H", "2a", 0.1526, 0.4563, 0.9354], ["H", "2a", 0.1832, 0.1014, 0.885], ["H", "2a", 0.2552, 0.8203, 0.6382], ["H", "2a", 0.2932, 0.4924, 0.5589], ["H", "2a", 0.2963, 0.804, 0.9456], ["H", "2a", 0.3452, 0.5278, 0.2226], ["H", "2a", 0.3499, 0.0649, 0.9563], ["H", "2a", 0.3856, 0.709, 0.3707], ["H", "2a", 0.4014, 0.2, 0.4764], ["H", "2a", 0.4099, 0.4421, 0.9139], ["H", "2a", 0.476, 0.4663, 0.7268], ["H", "2a", 0.4777, 0.8276, 0.7828], ["O", "2a", 0.107, 0.6989, 0.0963], ["O", "2a", 0.2041, 0.2334, 0.1076], ["N", "2a", 0.1411, 0.9677, 0.1276], ["N", "2a", 0.2039, 0.9891, 0.3323], ["I", "2a", 0.0372, 0.535, 0.3671]]}}, "measured": ["Measured at 294 K: a = 8.874 Å, b = 8.365 Å, c = 11.292 Å and β = 100.49° (Fu et al., Acta Crystallographica E, 2009; COD 2224005). The relaxed volume is 6.8% smaller. In the measured cell, the relaxed fractional coordinates put every atom but H within 0.21 Å of its measured place, and every H within 0.37 Å. A measured place of H is often rough, above all where it was found with X-rays, which hardly see H and put it too near the atom that it is bonded to. One C atom's nearest O in the measured crystal lies at 1.18 Å, and in the relaxed one those two lie 1.21 Å apart. Either the calculation or the measurement may be at fault, since published coordinates are often much less sure than the cell."], "notes_on_the_results": {"notes": ["DFT reaches this structure both by itself and after a learned potential has taken the relaxation's first steps. No distortion of lower symmetry was looked for, except any that an order of spins or orbitals brings, so the crystal may be unstable against one.", "Its volume ends 7% smaller than in the measured structure from which it began. The calculation leaves out thermal and zero-point expansion.", "The strongest bonds, judged by their lengths, form separate C₁₉H₁₃O₂N₂I groups, and the shortest contact between those is H–H at 2.28 Å. Between atoms other than H it is C–O at 2.93 Å.", "No moments survive from a start with parallel spins.", "The band gap is direct, at a point near k = (0.5, 0.28, 0). The valence bands are as high at the zone-boundary point k = (0.5, 0, 0), to within 0.01 eV. Here k is in the reciprocal axes of the conventional cell."]}, "run_times": {"relaxation_and_ground_state": ["The learned potential PET-MAD, first guess at the structure, which DFT may not use (74 atoms): 66 s on 4 vCPUs (AMD EPYC).", "r²SCAN+rVV10 single point, 3 runs (74 atoms): from 17 s to 43 s (both of those: 12 k-points, spin-polarised) on 16 vCPUs, summing to 77 s.", "r²SCAN+rVV10 relaxation, 4 runs (74 atoms): from 20 s (12 k-points, 2 steps) to 2.1 min (12 k-points, 13 steps) on 16 vCPUs (Intel Xeon), summing to 4.5 min.", "r²SCAN+rVV10 single point with band energies, 3 runs (74 atoms, 12 k-points): from 19 s (bands at 22 k-points) to 58 s (bands at 61 k-points) on 16 vCPUs, summing to 1.8 min.", "r²SCAN+rVV10+SOC single point with band energies (74 atoms, 8 k-points, bands at 12 k-points): 28 s on 16 vCPUs (AMD EPYC).", "Together these used 2.2 vCPU-hours."]}}